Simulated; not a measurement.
{"material": "amorphous SiO₂/largely crystalline HfO₂ with an oxide layer of 75% Ta and 25% Ga", "family": "dipole layers between amorphous silica and largely crystalline hafnia", "design": {"dopant": "Ga", "codopant": "Ta", "share": 75}, "added_cations_1e14_per_cm2": {"Ga": 1.81, "Ta": 5.44}, "method": "Learned potentials made this structure. NEP89 quenched the two films, and PET-MAD relaxed them, and then, with every mass set to 25 u, melted the middle of the stack at 5000 K, held it at 3200 K for 4.5 ps, cooled it to 1400 K in 9 ps and then to 100 K, and relaxed it. r²SCAN at 500 eV (PAW, Γ point, dipole correction) then relaxed it for up to 12 steps, towards 0.12 eV/Å. Atoms tagged 0 stayed where the potentials put them, and those tagged 2 moved as one body. The undoped stacks' and crystalline oxides' values were calculated beforehand in the DFT code, with the same PAW files. A threshold shift is the vacuum step of a blank, which is the same stack with a layer of HfO₂, less this stack's.", "check_against_measurements": "This method missed its check: for six elements, differences between mean shifts were 0.32 V off, where 0.25 was allowed and predicting no change gives 0.44. That supports a large change's direction, and not its size. The other quantities are unchecked. No measured shift was compared for Ga.", "limits": "There is no silicon channel, gate metal or fixed charge, and the layer was put at the interface by hand. The potentials have no explicit long-range electrostatics. PET-MAD's energies favour large dipoles more than r²SCAN's do, so it probably exaggerates differences between layers. The slab's free faces can set its gap. The melt's height is fixed by an assumed volume for each oxide, which the added thickness mostly repeats.", "note": "This is one small glass. Its step scatters from glass to glass by 0.6 to 1.2 V, depending on the layer, so only the mean of many is a prediction. A state's shares are as the DFT code divides it among the atoms, and another division would give other shares.", "zero_of_the_shifts": "The blank only adds HfO₂ to HfO₂, which should shift nothing, yet its vacuum step lies 0.26 ± 0.05 V from that of the stack with no layer, for an unknown cause. So the zero of these shifts is unsure by about that much, and those from the blank were mostly more negative than the measured ones. This layer's mean shift is negative from the blank and positive from the stack with no layer, so the calculation doesn't show which way it moves a threshold.", "threshold_shift_of_all_cells_V": {"mean": -0.124, "standard_error": 0.075, "cells": 127, "mean_from_the_stack_with_no_layer": 0.145}, "r2SCAN": {"vacuum_step_hafnia_less_silica_eV": 1.193, "slab_gap_eV": 1.51, "highest_filled_state_shares": {"O": 0.94, "Si": 0.0, "Hf": 0.05, "Ta": 0.01, "Ga": 0.0}, "lowest_empty_state_shares": {"O": 0.5, "Si": 0.5, "Hf": 0.0, "Ta": 0.0, "Ga": 0.0}, "threshold_shift_V": -2.786, "largest_force_left_eV_per_angstrom": 0.107, "dopants": {"Ga": {"effective_coordination_number": 4.44, "oxygen_bond_angstrom": 1.875, "share_of_its_oxygens_on_Si": 0.0, "share_of_its_oxygens_on_Hf": 0.89}, "Ta": {"effective_coordination_number": 5.09, "oxygen_bond_angstrom": 1.936, "share_of_its_oxygens_on_Si": 0.31, "share_of_its_oxygens_on_Hf": 0.59}}, "Si_O_Si_bridges": 42, "oxygens_on_one_Si": 11, "O_O_bonds": 0}, "structure_from_the_learned_potentials": {"cell_angstrom": [10.5, 10.5, 30.0], "elements": "O O O Si O O Si O O Si Si Si O O Si Si O Si O Si O Si Si Si O O Si O Si O O O Si Si O O Si O O Si O O Si O O O O O O O O O O Si O Si Si O O Si O O O O O O O O Si O O O O O O O Hf Hf Hf Hf Hf Hf O Hf O Hf O O O O Hf O Hf O O O Hf O O Hf O O O O O O Hf Hf O O O O Hf Hf O O O O O O O O O O Hf O O O O O Hf Hf Hf Hf O Hf O Hf O O O O O Hf O Ta O O O O O O O O Ga Ta Ta Ta O O O O Ta O O O O Ta O Ga", "tags": "10010000100000111011110111110010001010000100001011110011000110000111010121122221211111121222112222112211111121212121211121222121221122221212122111111111111111111111111111", "positions_angstrom": [[1.942, 8.715, 11.844], [1.394, 6.51, 7.744], [8.62, 4.161, 5.487], [1.099, 7.387, 11.422], [8.257, 10.079, 9.027], [5.277, 7.773, 5.959], [3.845, 8.242, 6.527], [9.301, 0.424, 6.925], [4.232, 6.466, 12.771], [4.896, 7.31, 9.237], [1.675, 0.043, 9.113], [8.517, 4.153, 8.615], [9.757, 8.275, 7.658], [2.667, 0.768, 8.076], [8.211, 9.923, 10.7], [5.078, 3.251, 11.961], [2.233, 2.419, 15.483], [6.628, 7.547, 6.813], [4.393, 6.0, 10.035], [2.621, 10.194, 12.015], [4.822, 2.209, 13.13], [5.527, 9.267, 11.648], [4.367, 3.67, 6.53], [5.237, 7.198, 13.814], [9.144, 0.514, 11.426], [8.036, 1.351, 14.502], [7.95, 4.401, 11.704], [2.099, 6.125, 11.342], [2.022, 5.938, 6.362], [6.277, 7.185, 8.38], [5.11, 8.416, 10.353], [3.202, 4.806, 6.395], [3.911, 0.792, 7.065], [8.727, 9.536, 7.576], [5.314, 2.305, 10.565], [3.847, 7.892, 8.131], [8.87, 7.357, 12.51], [3.892, 2.138, 6.107], [4.679, 3.568, 8.119], [0.535, 7.675, 8.465], [0.061, 2.708, 6.656], [8.48, 8.411, 11.301], [7.195, 4.681, 6.157], [7.486, 8.92, 6.745], [1.434, 8.998, 8.709], [0.747, 5.16, 5.645], [9.422, 6.991, 16.297], [3.81, 9.864, 6.284], [0.257, 7.283, 10.012], [6.688, 10.277, 11.17], [4.235, 10.094, 12.063], [0.273, 2.522, 13.729], [7.202, 4.192, 7.695], [10.064, 4.243, 6.307], [8.297, 5.869, 12.278], [3.64, 5.721, 11.479], [5.148, 2.332, 9.048], [7.341, 6.294, 6.096], [0.371, 0.977, 8.911], [0.771, 3.116, 15.152], [2.242, 0.368, 10.576], [2.702, 7.331, 5.772], [9.688, 4.899, 7.758], [8.979, 2.593, 8.732], [5.714, 4.137, 5.679], [8.649, 3.089, 12.267], [10.116, 10.277, 13.846], [8.163, 4.642, 10.083], [9.943, 1.676, 7.78], [3.744, 4.113, 11.684], [5.21, 1.019, 8.061], [5.963, 8.358, 12.906], [9.894, 0.877, 24.513], [6.558, 6.039, 17.198], [1.189, 4.795, 19.743], [1.145, 3.271, 22.497], [2.898, 4.688, 22.978], [1.145, 2.025, 24.085], [8.151, 7.27, 24.088], [8.254, 8.18, 20.411], [6.397, 4.689, 22.978], [8.159, 3.043, 20.443], [0.873, 4.709, 15.252], [6.182, 0.367, 18.957], [10.135, 7.272, 20.592], [10.066, 8.74, 15.189], [8.289, 6.526, 19.2], [8.156, 8.519, 22.506], [4.572, 4.229, 18.794], [1.147, 5.798, 22.698], [9.898, 9.934, 22.991], [1.148, 8.52, 22.505], [1.332, 2.846, 20.286], [6.035, 9.789, 20.708], [9.901, 8.566, 24.468], [2.896, 8.568, 24.461], [8.146, 2.023, 24.083], [2.894, 3.32, 24.453], [4.664, 1.685, 18.611], [6.391, 5.71, 19.221], [9.895, 3.319, 24.458], [4.646, 0.55, 22.694], [1.948, 2.52, 18.411], [4.65, 2.537, 15.819], [8.001, 9.654, 18.98], [4.904, 9.214, 18.277], [4.56, 8.32, 20.384], [0.971, 6.196, 16.64], [4.648, 5.802, 22.69], [2.666, 5.065, 17.336], [6.394, 3.319, 24.449], [6.394, 7.252, 20.611], [2.894, 9.936, 22.987], [3.527, 3.095, 17.418], [2.901, 6.125, 24.506], [6.416, 4.38, 20.845], [8.148, 0.546, 22.699], [9.554, 4.448, 20.889], [9.865, 9.753, 20.784], [3.26, 4.49, 20.837], [2.896, 0.88, 24.509], [6.557, 1.807, 20.366], [1.144, 0.548, 22.7], [4.644, 3.276, 22.495], [6.396, 9.937, 22.986], [2.957, 9.584, 20.837], [6.398, 6.126, 24.506], [4.58, 6.731, 18.993], [8.152, 3.27, 22.497], [8.149, 5.799, 22.694], [9.755, 0.172, 18.824], [4.642, 2.875, 20.419], [4.645, 2.026, 24.079], [4.649, 7.272, 24.084], [9.897, 6.124, 24.51], [9.898, 4.686, 22.983], [7.739, 3.992, 18.691], [1.148, 7.271, 24.089], [1.466, 6.993, 18.521], [6.399, 8.568, 24.458], [9.925, 1.944, 19.925], [4.647, 8.524, 22.502], [6.394, 0.879, 24.507], [1.258, 8.512, 20.257], [6.387, 0.196, 16.793], [5.264, 9.149, 16.4], [10.22, 2.545, 16.267], [6.908, 8.345, 16.047], [0.907, 9.72, 18.697], [4.229, 10.419, 15.331], [4.516, 7.845, 15.124], [2.799, 7.108, 20.629], [8.318, 1.701, 17.75], [2.379, 0.653, 13.282], [8.078, 0.654, 16.195], [2.911, 5.689, 19.275], [8.889, 3.62, 17.16], [9.355, 1.386, 13.175], [8.149, 4.519, 15.749], [10.089, 4.912, 17.788], [10.496, 7.229, 12.567], [6.336, 4.218, 11.97], [7.598, 6.491, 15.78], [8.566, 7.81, 14.034], [6.364, 6.175, 14.331], [1.251, 7.846, 15.568], [9.465, 10.018, 16.632], [3.72, 1.518, 14.556], [2.967, 1.922, 20.838], [10.02, 5.713, 19.592]]}, "structure_after_r2SCAN": {"cell_angstrom": [10.5, 10.5, 30.0], "elements": "O O O Si O O Si O O Si Si Si O O Si Si O Si O Si O Si Si Si O O Si O Si O O O Si Si O O Si O O Si O O Si O O O O O O O O O O Si O Si Si O O Si O O O O O O O O Si O O O O O O O Hf Hf Hf Hf Hf Hf O Hf O Hf O O O O Hf O Hf O O O Hf O O Hf O O O O O O Hf Hf O O O O Hf Hf O O O O O O O O O O Hf O O O O O Hf Hf Hf Hf O Hf O Hf O O O O O Hf O Ta O O O O O O O O Ga Ta Ta Ta O O O O Ta O O O O Ta O Ga", "tags": "10010000100000111011110111110010001010000100001011110011000110000111010121122221211111121222112222112211111121212121211121222121221122221212122111111111111111111111111111", "positions_angstrom": [[1.967, 8.694, 11.77], [1.394, 6.51, 7.744], [8.62, 4.161, 5.487], [1.1, 7.371, 11.4], [8.257, 10.079, 9.027], [5.277, 7.773, 5.959], [3.845, 8.242, 6.527], [9.301, 0.424, 6.925], [4.193, 6.471, 12.699], [4.896, 7.31, 9.237], [1.675, 0.043, 9.113], [8.517, 4.153, 8.615], [9.757, 8.275, 7.658], [2.667, 0.768, 8.076], [8.206, 9.92, 10.683], [5.082, 3.264, 11.938], [2.16, 2.48, 15.372], [6.628, 7.547, 6.813], [4.377, 5.994, 9.996], [2.602, 10.19, 11.989], [4.8, 2.198, 13.063], [5.508, 9.296, 11.619], [4.367, 3.67, 6.53], [5.185, 7.217, 13.748], [9.169, 0.513, 11.339], [7.98, 1.362, 14.349], [7.92, 4.429, 11.67], [2.07, 6.088, 11.291], [2.022, 5.938, 6.362], [6.277, 7.185, 8.38], [5.097, 8.44, 10.322], [3.202, 4.806, 6.395], [3.911, 0.792, 7.065], [8.727, 9.536, 7.576], [5.384, 2.324, 10.55], [3.847, 7.892, 8.131], [8.865, 7.373, 12.457], [3.892, 2.138, 6.107], [4.679, 3.568, 8.119], [0.535, 7.675, 8.465], [0.061, 2.708, 6.656], [8.472, 8.395, 11.223], [7.195, 4.681, 6.157], [7.486, 8.92, 6.745], [1.434, 8.998, 8.709], [0.747, 5.16, 5.645], [9.349, 7.068, 16.19], [3.81, 9.864, 6.284], [0.248, 7.264, 9.992], [6.688, 10.287, 11.149], [4.217, 10.125, 12.02], [0.25, 2.565, 13.592], [7.202, 4.192, 7.695], [10.064, 4.243, 6.307], [8.317, 5.877, 12.241], [3.614, 5.699, 11.43], [5.148, 2.332, 9.048], [7.341, 6.294, 6.096], [0.371, 0.977, 8.911], [0.696, 3.171, 15.033], [2.233, 0.38, 10.56], [2.702, 7.331, 5.772], [9.688, 4.899, 7.758], [8.979, 2.593, 8.732], [5.714, 4.137, 5.679], [8.603, 3.089, 12.152], [10.101, 10.308, 13.745], [8.13, 4.684, 10.049], [9.943, 1.676, 7.78], [3.735, 4.091, 11.609], [5.21, 1.019, 8.061], [5.93, 8.376, 12.857], [9.765, 1.015, 24.332], [6.421, 6.092, 17.043], [1.064, 4.95, 19.565], [1.015, 3.408, 22.316], [2.768, 4.825, 22.797], [1.015, 2.163, 23.904], [8.021, 7.407, 23.907], [8.134, 8.306, 20.237], [6.267, 4.826, 22.796], [8.051, 3.16, 20.287], [0.796, 4.762, 15.082], [6.094, 0.493, 18.799], [10.014, 7.406, 20.398], [10.004, 8.797, 15.116], [8.166, 6.651, 19.014], [8.027, 8.657, 22.324], [4.446, 4.341, 18.646], [1.017, 5.936, 22.517], [9.768, 10.072, 22.81], [1.019, 8.657, 22.324], [1.235, 3.006, 20.131], [5.913, 9.923, 20.53], [9.771, 8.704, 24.286], [2.767, 8.706, 24.28], [8.017, 2.16, 23.902], [2.765, 3.458, 24.272], [4.556, 1.797, 18.445], [6.28, 5.829, 19.082], [9.766, 3.456, 24.277], [4.516, 0.687, 22.513], [1.837, 2.672, 18.247], [4.602, 2.591, 15.692], [7.887, 9.774, 18.808], [4.797, 9.314, 18.141], [4.442, 8.442, 20.222], [0.905, 6.252, 16.496], [4.518, 5.94, 22.509], [2.595, 5.17, 17.159], [6.264, 3.457, 24.268], [6.284, 7.379, 20.45], [2.765, 10.074, 22.806], [3.431, 3.187, 17.279], [2.772, 6.263, 24.325], [6.294, 4.495, 20.667], [8.019, 0.684, 22.518], [9.419, 4.588, 20.702], [9.745, 9.889, 20.597], [3.1, 4.578, 20.655], [2.766, 1.017, 24.328], [6.454, 1.927, 20.19], [1.014, 0.685, 22.519], [4.514, 3.413, 22.313], [6.266, 10.074, 22.805], [2.835, 9.701, 20.649], [6.268, 6.263, 24.324], [4.476, 6.848, 18.827], [8.022, 3.408, 22.316], [8.019, 5.936, 22.513], [9.657, 0.296, 18.68], [4.527, 2.975, 20.264], [4.515, 2.163, 23.898], [4.52, 7.41, 23.903], [9.767, 6.262, 24.329], [9.768, 4.823, 22.801], [7.616, 4.087, 18.512], [1.018, 7.408, 23.908], [1.364, 7.105, 18.326], [6.269, 8.705, 24.277], [9.82, 2.096, 19.728], [4.518, 8.662, 22.321], [6.264, 1.017, 24.326], [1.146, 8.636, 20.081], [6.265, 0.264, 16.609], [5.17, 9.194, 16.29], [10.128, 2.601, 16.125], [6.839, 8.412, 15.913], [0.807, 9.853, 18.521], [4.081, 10.435, 15.244], [4.43, 7.859, 15.027], [2.679, 7.224, 20.45], [8.163, 1.771, 17.587], [2.304, 0.668, 13.211], [7.966, 0.696, 16.056], [2.806, 5.802, 19.108], [8.781, 3.686, 17.016], [9.345, 1.402, 13.086], [8.082, 4.598, 15.596], [9.982, 4.984, 17.618], [10.49, 7.252, 12.536], [6.307, 4.274, 11.948], [7.521, 6.565, 15.691], [8.511, 7.887, 13.934], [6.321, 6.196, 14.224], [1.187, 7.9, 15.421], [9.377, 10.107, 16.504], [3.65, 1.555, 14.486], [2.847, 2.037, 20.654], [9.898, 5.843, 19.407]]}, "run_times": ["melt and quench of 2 cells with the learned potential PET-MAD, 64 runs (170 atoms): 2,412 to 5,219 s each on 4 vCPUs (AMD EPYC, Intel Xeon).", "r²SCAN relaxation, 128 runs (170 atoms): 120 to 754 s each on 16 vCPUs (AMD EPYC, Intel Xeon).", "HSE06 single point, 4 runs (170 atoms): 473 to 785 s each on 16 vCPUs (AMD EPYC, Intel Xeon)."]}